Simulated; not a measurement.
{"material": "amorphous As₃₄Ge₃₀Te₃₆", "family": "selector and phase-change alloys", "design": {"base": "Ge", "second": "Te", "second_percent": 36, "third": "As", "third_percent": 34, "fourth": null, "fourth_percent": 0}, "nominal_atomic_percent": {"As": 34.0, "Ge": 30.0, "Te": 36.0}, "method": "One cell of this glass, which learned potentials quenched from the melt and DFT then relaxed. One cell's values scatter about the glass's. The melts were cooled under a load, which was chosen to bring six trial glasses near their measured densities. So fast a quench leaves more disorder than a real glass has, and the composition may really crystallise or unmix. VASP then calculated the cells in r²SCAN+rVV10 at one k-point, without spin. A cell counts as relaxed if no force is over 0.15 eV/Å. A learned potential proposes how the ions follow a strain or a field, and directions in which it slides are pinned. That can leave one cell's modulus a fifth too high. The moduli are Voigt's averages, an upper bound. Neighbours are counted within 0.4 Å of the sum of their covalent radii but not across four-membered rings, and their means are over the atoms. The mean bond length averages each kind of bond's median. The formation energy is from the elements' crystals and molecules, whose runs had their own cutoff and k-meshes, with no correction. The electrons' responses are plain r²SCAN's. The spectrum is of independent electrons on a finer mesh, with the empty bands raised by HSE06's shift. Tauc's line is fitted where α is 100,000 to 400,000 per cm. The index is at 1550 nm, from that spectrum alone. The index leaves out the defects' absorption, below the Tauc gap or under 0.25 eV in r²SCAN. A nearly gapless cell's index can be a fifth from the others'.", "check_against_measurements": {"summary": "Against measurements on chalcogenide films and glasses, this method's mean error, and its root-mean-square error in a change, were: density 3% low and 4% (32 cases, and 1 with no value); Young's modulus 14% low and 20% (32 cases); index 7% high and 11% (18 cases); dielectric constant κ 4% high and 24% (8 cases, and 2 with no value); Tauc gap 22% low and 29% (27 cases). Over amorphous materials of all sorts, they were 1% high and 2% for 50 bond lengths, and 1% high and 13% for 53 coordination numbers. Between like materials the Tauc gap did no better than predicting no change. There were too few cases to judge dielectric constant κ. No formation energy or thermal conductivity was compared.", "properties": {"density": {"bar": "met", "least_change_taken_as_resolved": "10%"}, "Young's modulus": {"bar": "missed, with an error in a change of 20%, against a bar of 13% and 44% for predicting no change", "least_change_taken_as_resolved": "22%"}, "refractive index": {"bar": "missed, with an error in a change of 11%, against a bar of 3.5% and 22% for predicting no change", "least_change_taken_as_resolved": "13%"}, "mean bond length": {"bar": "missed, with an error in a change of 2.7% among films, against a bar of 2% and 22% for predicting no change", "least_change_taken_as_resolved": "4%"}, "mean coordination number": {"bar": "missed, with an error in a change of 13% (15% among films), against a bar of 10% and 69% for predicting no change", "least_change_taken_as_resolved": "17%"}}, "failed": {"Tauc gap, between like materials": "an error in a change of 29%, against a bar of 9% and 24% for predicting no change"}}, "atoms_in_the_cell": {"As": 34, "Ge": 30, "Te": 36}, "density_g_per_cm3": 5.281, "youngs_modulus_gpa": 24.617, "mean_coordination": 2.96, "mean_bond_length_angstrom": 2.588, "formation_energy_ev_per_atom": 0.079, "refractive_index": 4.457, "tauc_gap_ev": 0.615, "bulk_modulus_gpa": 21.828, "shear_modulus_gpa": 9.381, "electronic_dielectric_constant": 15.249, "hse06_gap_between_levels_at_gamma_ev": 0.923, "failures": [], "structure_from_the_learned_potential": {"cubic_cell_side_angstrom": 14.276, "positions_angstrom": {"As": [[1.571, 10.921, 8.479], [11.204, 9.505, 11.173], [8.646, 14.114, 8.516], [7.927, 4.633, 4.632], [7.409, 1.938, 7.798], [2.732, 5.286, 13.747], [9.292, 1.71, 12.016], [7.278, 2.998, 12.673], [14.172, 12.55, 9.256], [1.362, 4.401, 5.082], [0.697, 10.415, 12.238], [4.867, 3.995, 7.293], [2.55, 8.922, 13.008], [3.475, 7.662, 6.494], [12.319, 7.361, 13.578], [5.873, 0.73, 6.276], [10.745, 8.487, 0.803], [5.952, 7.598, 9.068], [4.241, 10.963, 10.494], [13.188, 6.74, 6.287], [5.351, 7.241, 5.001], [3.272, 8.676, 10.642], [0.918, 9.204, 10.061], [4.0, 11.515, 6.447], [11.014, 0.045, 9.29], [7.939, 6.43, 8.161], [5.64, 12.896, 2.977], [9.594, 9.464, 13.133], [1.122, 6.941, 12.86], [9.133, 8.085, 6.795], [5.042, 2.754, 5.064], [14.007, 8.623, 4.906], [2.066, 5.874, 3.218], [14.246, 7.253, 0.796]], "Ge": [[13.195, 14.243, 13.085], [10.69, 2.395, 9.977], [2.81, 5.324, 6.856], [6.099, 10.511, 12.031], [11.954, 10.601, 1.027], [6.518, 5.572, 6.371], [5.154, 5.359, 10.175], [1.191, 1.61, 2.388], [2.518, 12.042, 11.888], [7.221, 13.726, 4.663], [8.918, 2.864, 6.069], [11.487, 7.995, 7.63], [6.518, 2.2, 2.178], [6.798, 6.844, 0.492], [7.246, 8.7, 10.792], [2.077, 7.982, 4.536], [11.73, 3.531, 1.783], [4.267, 13.683, 7.739], [6.934, 9.347, 5.197], [0.014, 2.361, 13.048], [0.877, 3.247, 9.663], [2.568, 2.234, 4.641], [7.534, 11.893, 1.573], [9.366, 6.67, 4.778], [5.143, 10.921, 4.343], [0.08, 10.359, 6.574], [5.055, 0.488, 13.545], [7.764, 0.186, 10.783], [0.117, 13.838, 7.149], [12.411, 14.059, 2.35]], "Te": [[8.325, 11.692, 5.939], [9.269, 1.008, 4.15], [4.624, 5.495, 3.044], [2.366, 3.226, 11.998], [8.007, 4.085, 0.776], [11.963, 0.389, 6.851], [7.653, 4.468, 10.571], [4.193, 2.431, 0.787], [9.153, 10.054, 9.569], [4.926, 6.349, 12.774], [5.922, 9.923, 0.279], [8.492, 7.108, 12.479], [11.214, 11.908, 3.192], [0.835, 12.379, 5.117], [7.431, 0.209, 0.42], [2.052, 1.389, 7.175], [12.842, 3.707, 11.157], [11.666, 7.079, 10.05], [13.251, 1.548, 4.054], [1.381, 5.771, 8.978], [8.0, 12.292, 12.182], [0.055, 3.846, 0.994], [11.155, 1.12, 0.456], [10.688, 3.902, 7.739], [6.221, 11.444, 7.91], [3.229, 9.746, 2.968], [5.212, 0.783, 10.911], [10.941, 5.111, 13.909], [11.772, 5.827, 4.242], [0.318, 13.441, 1.032], [11.39, 11.996, 13.221], [11.895, 10.612, 7.401], [0.181, 9.898, 1.292], [1.531, 14.109, 10.654], [8.36, 8.469, 3.102], [3.477, 12.779, 14.17]]}}, "structure_relaxed_by_dft": {"cubic_cell_side_angstrom": 14.31, "positions_angstrom": {"As": [[1.546, 10.96, 8.567], [11.205, 9.634, 11.176], [8.676, 14.054, 8.465], [7.942, 4.565, 4.612], [7.462, 1.877, 7.815], [2.782, 5.269, 13.824], [9.272, 1.626, 11.958], [7.234, 2.893, 12.569], [14.095, 12.565, 9.312], [1.434, 4.321, 5.189], [0.701, 10.341, 12.319], [4.917, 3.954, 7.385], [2.585, 8.876, 13.07], [3.523, 7.654, 6.509], [12.448, 7.547, 13.713], [5.863, 0.677, 6.362], [10.866, 8.741, 0.821], [5.988, 7.563, 9.053], [4.236, 10.974, 10.546], [13.318, 6.742, 6.351], [5.41, 7.195, 5.041], [3.292, 8.676, 10.682], [0.921, 9.152, 10.081], [3.905, 11.456, 6.412], [11.013, 0.025, 9.281], [8.003, 6.386, 8.188], [5.628, 12.87, 2.994], [9.605, 9.547, 13.188], [1.107, 6.924, 12.996], [9.204, 8.038, 6.806], [5.026, 2.709, 5.175], [14.084, 8.637, 4.942], [2.07, 5.754, 3.286], [0.05, 7.435, 0.932]], "Ge": [[13.189, 0.186, 12.928], [10.663, 2.413, 9.916], [2.876, 5.295, 6.922], [6.116, 10.479, 12.05], [12.089, 10.858, 0.867], [6.566, 5.515, 6.401], [5.196, 5.363, 10.205], [1.199, 1.884, 2.366], [2.483, 12.012, 11.963], [7.197, 13.728, 4.7], [8.942, 2.799, 6.045], [11.553, 7.989, 7.653], [6.562, 2.169, 2.148], [6.868, 6.9, 0.486], [7.269, 8.684, 10.792], [2.124, 7.935, 4.527], [11.703, 3.664, 1.874], [4.242, 13.589, 7.791], [6.94, 9.304, 5.237], [14.098, 2.617, 13.033], [0.738, 3.268, 9.736], [2.594, 2.084, 4.786], [7.566, 11.871, 1.612], [9.412, 6.588, 4.821], [5.154, 10.86, 4.343], [0.099, 10.393, 6.619], [5.037, 0.441, 13.546], [7.752, 0.081, 10.737], [0.109, 13.908, 7.226], [12.493, 0.024, 2.226]], "Te": [[8.276, 11.697, 5.996], [9.303, 0.932, 4.146], [4.64, 5.43, 3.06], [2.282, 3.26, 12.087], [7.999, 4.004, 0.575], [11.929, 0.249, 6.803], [7.716, 4.484, 10.546], [4.217, 2.38, 0.78], [9.132, 10.128, 9.581], [4.928, 6.396, 12.802], [5.991, 9.863, 0.301], [8.597, 7.163, 12.529], [11.346, 12.148, 3.046], [0.833, 12.448, 5.17], [7.421, 0.135, 0.387], [2.063, 1.404, 7.385], [12.638, 3.921, 11.074], [11.697, 7.171, 10.12], [13.312, 1.664, 4.057], [1.386, 5.756, 9.005], [7.968, 12.32, 12.268], [14.244, 4.076, 0.957], [11.154, 1.368, 0.403], [10.796, 3.846, 7.619], [6.15, 11.354, 7.934], [3.354, 9.576, 2.876], [5.176, 0.599, 10.848], [10.871, 5.435, 14.241], [11.845, 5.711, 4.403], [0.384, 13.842, 0.876], [11.581, 12.186, 13.013], [11.914, 10.615, 7.404], [0.284, 10.141, 1.239], [1.383, 14.072, 10.801], [8.402, 8.397, 3.15], [3.556, 12.699, 14.213]]}}, "run_times": ["melt and quench on a learned NEP in LAMMPS, and an anneal on PET-MAD-S 1.6, 6 runs (100 atoms): 969 to 1,066 s each on 4 vCPUs (AMD EPYC, Intel Xeon).", "r²SCAN+rVV10 relaxation in VASP, 6 runs (100 atoms): 613 to 1,488 s each on 16 vCPUs (AMD EPYC, Intel Xeon).", "r²SCAN response to a field in VASP, 3 runs (100 atoms): 1,745 to 3,658 s each on 16 vCPUs (AMD EPYC, Intel Xeon).", "r²SCAN+rVV10 force constants in VASP, 3 runs (100 atoms): 406 to 836 s each on 16 vCPUs (AMD EPYC, Intel Xeon).", "r²SCAN+rVV10 elastic constants in VASP, 6 runs (100 atoms): 628 to 1,532 s each on 16 vCPUs (AMD EPYC, Intel Xeon).", "HSE06 levels in VASP, 4 runs (100 atoms): 212 to 223 s each on 16 vCPUs (AMD EPYC, Intel Xeon).", "r²SCAN optical spectrum in VASP, 4 runs (100 atoms): 457 to 715 s each on 16 vCPUs (AMD EPYC).", "r²SCAN response to a field in VASP, with no result: 148 s on 16 vCPUs (AMD EPYC)."]}